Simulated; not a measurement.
{"formula": "Au2InGa", "space_group": "C2/m", "property": "optical response and colour of a metal", "method": {"name": "r²SCAN", "program": "dft", "known_error": "In our tests on 21 metals, its reflectance near 633 nm missed the measured one by 4 percentage points in the median, but by 19 to 28 in copper, TiN and AuAl₂, and in an earlier test by 38 in VN."}, "notes": ["The spectrum is that of independent particles, without local fields or spin–orbit coupling. The free electrons' damping isn't calculated, but taken as 0.1 eV. The transitions between bands are smeared by 0.1 eV, and their lifetimes, which would smooth peaks and dips, are left out.", "A reflectance is a flat surface's at normal incidence, and the colour is that of its mirror reflection in daylight. They and ε are means over polarisations. The film is free-standing and has that mean ε, and the sunlight is AM1.5G. The sphere is far smaller than the wavelength, and a value for a range is a mean over photon energy.", "r²SCAN puts the filled d bands of Au too high, so any transitions from them begin too low, in a true metal by some tenths of an eV.", "The lowest plasmon is taken as the first energy at which ε₁ rises through zero with an ε₂ under 2, or under 5 if that zero is sharp. The strongest peak of energy loss can lie far higher. Over 8 eV ε₁ often grazes zero, so the plasmon can be many eV wide, and another zero could have counted. Its energy hasn't been tested against measurement."], "values": {"unscreened_plasma_energy_of_free_electrons_eV": 8.66, "least_unscreened_plasma_energy_over_polarisations_eV": 8.23, "polarisation_of_plasmon_and_onset": "none, as they are those of the mean ε", "lowest_plasmon_eV": 10.35, "interband_onset_eV": null, "reflectance_percent": {"450 nm": 86, "550 nm": 86, "633 nm": 83, "650 nm": 83}, "permittivity_at_633_nm": {"ε1": -33, "ε2": 23}, "interband_ε2": {"0.5 eV": 51, "0.75 eV": 63, "1 eV": 29, "1.25 eV": 30, "1.5 eV": 43, "2 eV": 21, "3 eV": 4.5, "5 eV": 3.3}, "plasmonic_quality_−ε1/ε2_at_633_nm": 1.5, "colour_CIELAB": {"L*": 94, "a*": -1, "b*": 0, "C*": 1}, "sunlight_absorbed_by_an_opaque_piece_percent": 15, "daylight_through_a_10_nm_film_percent": 16, "width_of_hyperbolic_range_eV": 0.0, "absorption_of_a_small_sphere_in_water_um2_per_um3": {"400 to 700 nm": 6.1, "700 to 1350 nm": 2.0}, "mean_interband_ε2_from_800_to_2500_nm": 42}, "structure": {"cell": {"a": 6.782, "b": 3.869, "c": 6.725, "beta": 108.99}, "sites": [["Au", "4i", 0.2411, 0, 0.7224], ["In", "2a", 0, 0, 0], ["Ga", "2d", 0, 0.5, 0.5]], "relaxed_in": "r²SCAN", "starting_structure": "a calculated one from the Alexandria database"}, "ground_state": {"method": "r²SCAN", "program": "dft", "energy_above_hull_meV_per_atom": 75, "magnetic_order": "none"}, "notes_on_the_results": {"notes": ["The free electrons' plasma energy is 8.66 eV (9.0 along a, 8.8 along b and 8.2 perpendicular to the ab plane). With the transitions between bands, the lowest plasmon lies at 10.35 eV, where the mean ε₁ rises through zero and ε₂, with the free electrons' part, is 1.2.", "Up to 8 eV, the mean ε₂ of the transitions between bands has local peaks of 44 at 1.5 eV and 3.9 at 5.4 eV. It is already over 1 at 0.3 eV, the lowest energy that is looked at, so no onset is given. A clear window, in which it stays under 1 just above the plasmon, is looked for only where the plasmon lies under 5 eV.", "At 633 nm, depending on the polarisation, the reflectance runs from 82 to 84%, a contrast of 2 points.", "Between 0.5 and 5 eV, a small sphere of it in water absorbs with its most prominent peak at 4.30 eV, where its cross-section for each volume is 191 μm² per μm³ and ε is −3.8 + 2.3i for the polarisation that absorbs most. The sphere's plasmon needs ε₁ near −3.5 and a small ε₂.", "The remaining notes are on the crystal's structure and ground state.", "The crystal's structure is within 0.1 Å of space group R-3m.", "Another structure of this formula, one from Alexandria in space group P2_1/m, lies 58 meV per atom below the crystal."]}, "run_times": {"this_property": ["r²SCAN single point with independent-particle optics (4 atoms, 726 k-points, 59 bands, k·p interpolation between the k-points): 52 s on 4 vCPUs (Intel Xeon)."]}}